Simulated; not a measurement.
{"fragment": "I", "formula": "I", "covered_by": "PF3*, 3 in the cell, or 2.6 a nm²", "face": "NiSi(111)", "about": "Part of a network of reactions for the thermal atomic layer deposition of NiSi on itself. The slab was cut from the crystal at rev-vdW-DF2's lattice (a = 5.156, b = 3.364, c = 5.600 Å), and is 8.2 Å thick, with its lowest 57% of atoms held and Ni and Si outermost. In rev-vdW-DF2 it had the lowest surface energy, by only 1 to 3%, of 39 endings of 9 low-index faces that aren't polar, each in its smallest cell, at chemical potentials midway between those of the film's equilibria with its two neighbouring solids. In rev-vdW-DF2's tests of this slab with Cl, CO and an adatom, a finer k-mesh than the energies' moved an energy of adsorption by up to 0.01 eV (0.8%), a wider cell (where the site was the same) by 0.009 eV (0.7%), and more held layers by 0.03 eV (2.3%), where the percentages are of those energies' mean size.", "method": "Plane-wave PAW DFT in our DFT code. rev-vdW-DF2 made the structures and vibrations, from starts that learned potentials proposed, and r²SCAN+rVV10, optB88-vdW and RPBE are single points on those structures. optB88-vdW is close kin to rev-vdW-DF2, so their agreement shows little. RPBE has no dispersion, so it binds large fragments too weakly, to the slab and to each other. A star marks what is adsorbed. Energies are electronic, with no zero-point energy unless they say so. PET-MAD ran with D3 dispersion. The slab is Ni42Si48, with its lowest 51 atoms held, in a cell of 1.16 nm² by 25 Å, with a dipole correction. Its k-mesh is 2×2 shifted for structures and 3×3 shifted for energies, which are extrapolated from a Gaussian smearing of 0.2 eV. Each energy had a search for lower electronic states. rev-vdW-DF2's also tested for a magnet, and the other methods have spin only where it found one. In a bond or a structure the slab's atoms are marked (s) and the layer's (l), and z is from the slab's highest atom under the layer alone. Atoms count as bonded within 1.22 times the sum of their covalent radii plus 0.1 Å, and hollows of different stacking aren't told apart. Wavenumbers are with the slab held still, so by the reduced mass the stretch of a bond to one of its atoms is too low, by up to about half where that atom is much the lighter. The layer is held still too, so the stretch of a heavy atom's bond to one of its light atoms can be several times too low. The layer's copies are spectators, and whatever the equation names is added to them. Every structure has that same count, which stay whole on the slab but are arranged anew, and its energy is taken against the layer alone, as its own search arranged it, which needn't be the lowest way. What is added can squeeze the spectators into the rest of a small cell, which can cost more than on a wide face at this coverage. Only a metal atom that is added, bare or in a complex, may bond to spectators, and not if one of its ligands is their like. Any other bond to one counts as another species, and so as another step. Whether such a layer would form, or last at a process's temperature, isn't tested here.", "the_layer_alone_in_rev-vdW-DF2": {"copies_by_their_bonds": {"P to 1 Ni": 3}}, "known_errors": ["Against 9 binding energies of H, O and small molecules on Ru, Rh and Ir, derived from measurements, the mean absolute error was 0.33 eV (29% of the mean size) in rev-vdW-DF2, 0.49 (43%) in r²SCAN+rVV10, 0.33 (29%) in optB88-vdW and 0.29 (25%) in RPBE. In rev-vdW-DF2, all of them were too strong. RPBE's error is mostly that of NH₃ and two alkanes, which it binds too weakly or not at all. In rev-vdW-DF2, 7 differences between them of over 0.2 eV (0.61 on average) were 25% off, and 100% had the right sign. So rev-vdW-DF2 missed our pass mark (0.2 eV and 25%, with differences under 50% off and 85% right in sign). Trends between faces are barely tested. No measured case had a halogen, a precursor or a large ligand, or was on Mo or a compound.", "That check is of clean faces. Among spectators only two values were checked, water's binding among O on Ru and CO's barrier to burning among O on Rh (with 0.44 of a layer, against the measured 0.5), and the mean absolute error was 0.18 eV (20% of the mean size) in rev-vdW-DF2, 0.33 (37%) in r²SCAN+rVV10, 0.18 (21%) in optB88-vdW and 0.27 (30%) in RPBE. These are too few for a pass.", "A lower arrangement may exist. A fragment that is no step's reactant has seldom had such a start.", "Of 161 random states and tops on covered faces, a search twice as long from another seed found one lower by over 0.1 eV for 29 (18%), by 1.12 eV at most, and only a higher one for 25. It found one for 1 of the 2 that had none.", "In 14 random cases with no spin in the narrower cells, VASP's r²SCAN+rVV10 gave the saddles' heights over their two ends within 0.008 eV of this program's on average (1.0% of their mean size), and 0.04 eV at worst."], "search": "The learned potential PET-MAD relaxed 62 starts, and then 32 changes to the lowest. Another learned potential relaxed the lowest again. DFT relaxed 4 of the proposed structures.", "reaction": "I(g) → I*", "its_energy_eV": {"covered": {"rev-vdW-DF2": -2.77, "r²SCAN+rVV10": -2.91, "optB88-vdW": -2.8, "RPBE": -2.09, "range": "0.82 eV, 31% of their mean size (0.14 eV without RPBE)", "signs": "agree"}, "clean": {"rev-vdW-DF2": -2.8, "r²SCAN+rVV10": -2.91, "optB88-vdW": -2.8, "RPBE": -2.33}}, "rise_from_the_clean_face_eV": {"rev-vdW-DF2": 0.03, "r²SCAN+rVV10": 0.0, "optB88-vdW": 0.0, "RPBE": 0.24, "range": "0.24 eV, of values near zero (0.03 eV without RPBE)", "signs": "too near zero to tell"}, "in_rev-vdW-DF2": {"bonded": "I to 1 Si", "bonded_on_the_clean_face": "I to 1 Si", "bonds_to_the_slab_Å": {"I1–Si(s)": [2.53]}, "bader_charge_e": -0.41, "work_function_eV": {"the_layer_alone": 5.04, "with_it": 5.08}, "to_the_nearest_spectators_Å": ["I1–F(l) 3.51", "I1–P(l) 3.68", "I1–F(l) 3.89"], "structure_Å": "I1 0.00 0.00 2.39; Si(s) 0.69 -0.73 0.07; F(l) -3.23 1.27 2.90; P(l) 1.52 -3.33 2.08; F(l) 3.35 1.94 2.82"}, "run_times": ["a search for a fragment's layers with the learned potential PET-MAD (126 atoms): 3,081 s on 16 vCPUs (AMD EPYC).", "anneals by molecular dynamics, and relaxations with a learned potential, and not DFT (102 atoms): 28 s on one shared H100.", "relaxations with a learned potential, and not DFT, 2 runs (102 to 103 atoms): 2 s each on one shared H100.", "rev-vdW-DF2 relaxation of a slab in our DFT code, 8 runs (102 to 103 atoms): 75 to 210 s each on 16 vCPUs (AMD EPYC, Intel Xeon).", "rev-vdW-DF2 single point on a slab in our DFT code, with a search for lower electronic states, 3 runs (102 to 103 atoms): 101 to 438 s each on 16 vCPUs (AMD EPYC, Intel Xeon).", "a search for a fragment's poses with the learned potential PET-MAD (91 atoms): 94 s on 16 vCPUs (AMD EPYC).", "a search for a fragment's poses among spectators with the learned potential PET-MAD (103 atoms): 293 s on 16 vCPUs (AMD EPYC).", "r²SCAN+rVV10 single point on a slab in our DFT code, with a search for lower electronic states, 2 runs (102 to 103 atoms): 225 to 227 s each on 16 vCPUs (AMD EPYC, Intel Xeon).", "optB88-vdW single point on a slab in our DFT code, with a search for lower electronic states, 2 runs (102 to 103 atoms): 54 to 63 s each on 16 vCPUs (AMD EPYC).", "RPBE single point on a slab in our DFT code, with a search for lower electronic states, 2 runs (102 to 103 atoms): 51 to 158 s each on 16 vCPUs (AMD EPYC, Intel Xeon).", "rev-vdW-DF2 force constants of an adsorbate by finite differences in our DFT code (103 atoms): 121 s on 16 vCPUs (AMD EPYC)."]}